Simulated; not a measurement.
{"formula": "BaLa2Cr2TiO9", "space_group": "Cmmm", "property": "dielectric response", "method": {"name": "r²SCAN+U (U = 1 eV on Cr and 1.4 eV on Ti) finite displacements for the vibrations and the Born charges, by forces and Berry phases, and HSE06 perturbation theory for the electronic permittivity, at 0 K, in its magnetic order", "program": "dft", "known_error": "In our tests of this method on magnetic insulators in which HSE06 gave a value, most of them with a U, the electronic permittivity was typically 5% from the measured one (12 crystals, whose mean errors reached 10%), and the static one typically 7% (15, many measured at room temperature, whose mean errors reached 21%)."}, "notes": ["Perturbation theory here doesn't take r²SCAN with spin, so the electronic permittivity is HSE06's, on the same structure.", "The indices and the reflectance, at normal incidence, hold well below the gap and above the vibrations, and the polarisability is by Clausius and Mossotti's relation. A single permittivity is a mean over directions, and the single index and the reflectance follow from the mean electronic permittivity. The principal indices are listed lowest first, and the birefringence is their spread.", "Tensors have x along a and y in the plane of a and b, and a Born tensor is that of the atom at its site's listed position, with a row for each direction of the field. An element's sites are numbered in the structure's order.", "The listed frequencies are harmonic, at Γ and transverse, with each degenerate set given once. Stability away from Γ wasn't calculated.", "The remaining notes are on the crystal's structure and ground state.", "In our tests on oxides, the gap in r²SCAN with a U missed measured ones by 0.5 eV on average, and was about as often too wide as too narrow.", "r²SCAN+U can choose the wrong magnetic order, or give one to a crystal that really has none."], "values": {"static_permittivity": 66.1, "electronic_permittivity": 5.2, "ionic_permittivity": 60.9, "refractive_index": 2.28, "principal_refractive_indices": [2.27, 2.271, 2.297], "birefringence": 0.026, "reflectance_below_the_gap": 0.152, "electronic_polarisability_Å3_per_formula_unit": 25.1, "static_permittivity_tensor": [[82.7, 0, 0], [0, 51.6, 0], [0, 0, 64.1]], "electronic_permittivity_tensor": [[5.15, 0, 0], [0, 5.28, 0], [0, 0, 5.16]], "born_charges_e": [{"site": "Ba", "mean": 2.88, "tensor": [[3.08, 0, 0], [0, 2.77, 0], [0, 0, 2.8]]}, {"site": "La", "mean": 4.4, "tensor": [[4.18, 0, 0], [0, 4.58, 0], [0, 0, 4.45]]}, {"site": "Cr", "mean": 3.57, "tensor": [[3.75, 0, 0], [0, 3.39, 0], [0, 0, 3.57]]}, {"site": "Ti", "mean": 6.41, "tensor": [[5.8, 0, 0], [0, 6.97, 0], [0, 0, 6.46]]}, {"site": "O1", "mean": -3.12, "tensor": [[-1.97, 0, 0], [0, -2.24, 0], [0, 0, -5.16]]}, {"site": "O2", "mean": -2.73, "tensor": [[-3.06, -0.77, 0], [-0.81, -2.9, 0], [0, 0, -2.23]]}, {"site": "O3", "mean": -2.65, "tensor": [[-2.14, 0, 0], [0, -2.15, 0], [0, 0, -3.67]]}, {"site": "O4", "mean": -2.83, "tensor": [[-3.09, 1.2, 0], [1.08, -3.33, 0], [0, 0, -2.08]]}], "infrared_active_frequencies_cm-1": [50, 73, 74, 99, 127, 135, 143, 187, 239, 240, 241, 283, 289, 337, 348, 353, 381, 411, 489, 523, 541, 571, 588, 625, 756], "permittivity_that_each_adds": [17.0, 3.9, 8.68, 9.3, 6.9, 2.88, 2.17, 0.57, 0.32, 0.04, 1.65, 0.01, 0.0, 2.23, 1.3, 1.97, 0.09, 0.16, 0.03, 0.12, 0.52, 0.58, 0.43, 0.11, 0.0], "other_optical_frequencies_cm-1": [65, 86, 143, 178, 228, 230, 262, 283, 287, 309, 346, 385, 400, 481, 578, 579, 749], "highest_polar_longitudinal_frequency_cm-1": 756}, "structure": {"cell": {"a": 5.571, "b": 16.546, "c": 3.916}, "sites": [["Ba", "2a", 0, 0, 0], ["La", "4i", 0, 0.329, 0], ["Cr", "4j", 0, 0.1672, 0.5], ["Ti", "2c", 0.5, 0, 0.5], ["O", "2b", 0.5, 0, 0], ["O", "4f", 0.25, 0.25, 0.5], ["O", "4i", 0, 0.1738, 0], ["O", "8q", 0.2375, 0.4135, 0.5]], "relaxed_in": "r²SCAN+U (U = 1 eV on Cr and 1.4 eV on Ti)", "starting_structure": "a calculated one from the Materials Project"}, "ground_state": {"method": "r²SCAN+U", "program": "dft", "energy_above_hull_meV_per_atom": 19, "magnetic_order": "antiferromagnetic"}, "notes_on_the_results": {"notes": ["Of the 60.9 that the ions add to the mean permittivity, 17.0 comes from the vibration at 50 cm⁻¹ (kinetic energy 86% O), 9.30 from that at 99 cm⁻¹ (53% La, 23% Ba and 19% O) and 8.68 from that at 74 cm⁻¹ (57% La, 28% Ba and 11% O). The polar vibrations' mean frequency, weighted by what each adds and taken over inverse squares, is 75 cm⁻¹.", "The lowest optical vibration's kinetic energy is 86% O, and the highest one's 93% O.", "The structure's symmetry forbids piezoelectricity.", "For comparison, the crystal was relaxed again and calculated wholly in PBEsol, with a U of 2.8 eV on Cr. Its volume there is 2.0% smaller. Its gap on the k-mesh is then 2.08 eV. That gives a mean electronic permittivity of 6.51 and no firm static one, with the lowest vibration at 22 cm⁻¹. That relaxation, and any run in PBEsol with phonons or Berry phases, count in this record's times, but not in its values."]}, "run_times": {"this_property": ["r²SCAN+U finite-difference Γ-point phonons with their ground state (30 atoms, 48 k-points, spin-polarised): 12 min on 16 vCPUs (AMD EPYC).", "r²SCAN+U single point with Berry-phase polarisation, 22 runs (30 atoms, 144 k-points, spin-polarised): 33 s to 2.6 min each on 16 vCPUs, summing to 31 min.", "HSE06 single point (30 atoms, 24 k-points, spin-polarised): 67 s on 16 vCPUs (AMD EPYC).", "HSE06 DFPT permittivity and Born charges with their ground state (30 atoms, 24 k-points, further k-points of its own for the field's response, spin-polarised): 12 min on 32 vCPUs (AMD EPYC).", "PBEsol+U single point (30 atoms, 24 k-points, spin-polarised): 23 s on 4 vCPUs (AMD EPYC).", "PBEsol+U single point (30 atoms, 120 k-points, spin-polarised): 20 s on 16 vCPUs (AMD EPYC).", "PBEsol+U relaxation (30 atoms, 24 k-points, spin-polarised, 8 steps): 17 s on 16 vCPUs (AMD EPYC).", "PBEsol+U single point with band energies, 2 runs (30 atoms, 120 k-points, spin-polarised): 24 s (bands at 15 k-points) and 34 s (bands at 52 k-points) on 16 vCPUs (AMD EPYC).", "PBEsol+U DFPT Γ-point phonons, permittivity and Born charges with their ground state (30 atoms, 48 k-points, further k-points of its own for the field's response, spin-polarised): 4.8 min on 16 vCPUs (AMD EPYC).", "PBEsol+U DFPT Γ-point phonons with their ground state (30 atoms, 160 k-points, spin-polarised): 12 min on 16 vCPUs (AMD EPYC).", "Together these used 23 vCPU-hours."]}}